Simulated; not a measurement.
{"formula": "TiRh", "space_group": "P4/mmm", "property": "surface energy and work function", "of": {"face": "(0 0 1)", "termination": "half a plane of Rh, with Ti at 1.70 Å beneath it as cut"}, "method": {"name": "r²SCAN on a slab", "program": "dft", "known_error": "In our r²SCAN tests, work functions were 0.2 eV too low on average and up to 0.7 (37 faces of 16 crystals), and five elements' mean surface energies within 21% of measurement; compounds' are untested."}, "notes": ["The surface stress is rough: in our test on one face of a metal, it went from 0.8 to 1.9 N/m with the mesh and the thickness.", "The cut leaves half of one plane on each side, and a face that ends in a whole plane can have very different values.", "The cut breaks 46.1 Ti–Rh (2.69 Å), 23.1 Rh–Rh (2.94 Å) and 11.5 Ti–Ti (3.40 Å) bonds per nm², for the two new faces together.", "The slab is bare and stoichiometric. A learned potential (PET-OMat) chose its cut and starting positions, from which r²SCAN relaxed it. A reconstruction may have been missed, and no other thickness was tried.", "The remaining notes are on the crystal's structure and ground state.", "A real form can lie above another if it is made at high pressure or temperature. DFT can also misrank two forms, as r²SCAN puts rutile above anatase, and hcp Co above bcc."], "caution": "The crystal's structure or ground state is in some doubt; see the notes after the results.", "values": {"surface_energy_J_per_m2": 2.4, "work_function_eV": 4.13, "tensile_surface_stress_averaged_over_directions_N_per_m": 1.3, "outer_atoms_move_out_from_slab_middle_A": {"Rh": -0.32}}, "structure": {"cell": {"a": 2.945, "c": 3.395}, "sites": [["Ti", "1a", 0, 0, 0], ["Rh", "1d", 0.5, 0.5, 0.5]], "relaxed_in": "r²SCAN", "starting_structure": "a calculated one from the Materials Project", "slab": {"atoms": 16, "thickness_A": 13.6, "surface_cell": {"a": 4.16, "b": 4.16, "gamma": 90.0}}}, "ground_state": {"method": "r²SCAN", "program": "dft", "energy_above_hull_meV_per_atom": 24, "magnetic_order": "antiferromagnetic", "kind_of_order_is_decided_in_this_method": false}, "notes_on_the_results": {"notes": ["The slab loses the crystal's weak moments, of up to 0.28 μB, so its energy is counted from the crystal without them.", "Another cut of this face gives 2.3 J/m², as the mean of its two sides.", "Another cut of this face gives 2.53 J/m².", "The remaining notes are on the crystal's structure and ground state.", "The crystal lies 24 meV per atom above another structure of this formula, one built by analogy with a form of ZrRh, in space group Cmcm.", "The magnetic order is undecided, since the lowest states are too close to rank with confidence. DFT often gives a metal weak moments that the real one lacks, so this one's may not be real."]}, "run_times": {"this_property": ["The learned potential PET-OMat, first guess at the structure, which DFT may not use (4 atoms): 12 s on 4 vCPUs (Intel Xeon).", "The learned potential PET-OMat, screening and relaxations of candidate slabs, 3 runs (at most 96 atoms): from 22 s (1 face) to 78 s (12 faces) on 16 vCPUs (Intel Xeon), summing to 2.1 min.", "r²SCAN relaxation in a fixed cell, 7 runs (spin-polarised, cell with vacuum): from 94 s (8 atoms, 169 k-points, 5 steps) to 5.2 min (16 atoms, 78 k-points, 4 steps) on 16 vCPUs, summing to 20 min.", "r²SCAN relaxation in a fixed cell (32 atoms, 39 k-points, spin-polarised, cell with vacuum, 9 steps): 67 min on 32 vCPUs (Intel Xeon).", "r²SCAN single point, 6 runs: from 29 s (20 atoms, 133 k-points, cell with vacuum) to 3.2 min (32 atoms, 76 k-points, spin-polarised, cell with vacuum) on 16 vCPUs, summing to 7.4 min.", "r²SCAN single point, 7 runs: from 14 s (8 atoms, 1,690 k-points) to 1.9 min (8 atoms, 361 k-points, spin-polarised, cell with vacuum) on 4 vCPUs (AMD EPYC), summing to 5.9 min.", "r²SCAN relaxation in a fixed cell, with its SCF unconverged (32 atoms, 39 k-points, spin-polarised, cell with vacuum, 2 steps): 12 min on 16 vCPUs (AMD EPYC).", "Together these used 47 vCPU-hours.", "These runs were for 6 cuts of its faces together."]}}